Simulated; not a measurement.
{"formula": "LiPdInF6", "space_group": "P4_2nm", "property": "band gap", "method": {"name": "HSE06, without phonons or spin–orbit coupling", "program": "dft", "known_error": "In our one test on a magnet of a 4d or 5d metal HSE06's gap was about 2 eV wider than the measured one, and in 44 magnetic insulators of 3d metals it missed by 0.7 eV on average."}, "notes": ["Whether the gap is direct is judged in the zone of the magnetic cell, which is twice as large as the crystal's primitive cell and folds its bands.", "Excitations within a partly filled d shell can absorb light far below this gap.", "HSE06 with spin–orbit coupling isn't set up here for magnets.", "Spin–orbit coupling, which is left out, may change this gap.", "The remaining notes are on the crystal's structure and ground state.", "r²SCAN can choose the wrong magnetic order, or give one to a crystal that really has none."], "values": {"band_gap_eV": 4.19, "gap_type": "indirect, but nearly direct", "least_direct_gap_eV": 4.21, "band_gap_with_spin_orbit_eV": null}, "structure": {"cell": {"a": 4.871, "c": 9.729}, "sites": [["Li", "2a", 0, 0, 0], ["Pd", "2a", 0, 0, 0.3317], ["In", "2a", 0, 0, 0.6656], ["F", "4c", 0.1874, 0.1874, 0.8337], ["F", "4c", 0.1977, 0.1977, 0.1574], ["F", "4c", 0.2024, 0.2024, 0.5057]], "relaxed_in": "r²SCAN", "starting_structure": "a calculated one from the Alexandria database"}, "ground_state": {"method": "r²SCAN", "program": "dft", "energy_above_hull_meV_per_atom": 22, "band_gap_eV": 2.4, "magnetic_order": "antiferromagnetic"}, "run_times": {"this_property": ["HSE06 single point with band energies (36 atoms, 45 k-points, bands at 9 k-points, spin-polarised): 2.2 min on 32 vCPUs (Intel Xeon)."]}}